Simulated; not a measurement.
{"formula": "NaPu2F7", "space_group": "R-3m", "property": "relaxed structure and formation energy", "method": {"name": "r²SCAN", "program": "dft", "known_error": "On compounds of Pa to Cm in our tests, with or without rVV10, it missed over 50 measured formation enthalpies by 0.07 to 0.08 eV per atom and 147 volumes by 2.2% on average."}, "notes": ["A learned potential took the relaxation's first steps, and DFT finished it. No distortion of lower symmetry was looked for, except any that an order of spins or orbitals brings, so the crystal may be unstable against one.", "The values with spin–orbit coupling rest on a further run, with no atom moved and the spins started along c. All the others leave it out. With Pa to Cm we haven't tested the coupling's effect on the formation energy against measurement, and it can differ much between functionals and between programs.", "The hull is built from a list of measured and predicted phases of these elements, in the same method. Most of those were relaxed by a learned potential and then loosely by DFT, which in a few left the potential's cell as it was.", "In our tests the cohesive energies of Th to Cm missed by up to 1 eV per atom.", "The density takes Pu's mass number as 244.", "A label such as F1 counts that element's sites, in the structure's order.", "The formation energy is relative to bcc Na, distorted δ-Pu (not its usual form, antiferromagnetic in r²SCAN, unlike the real metal) and F₂ molecules.", "Our list of phases has no other structure of this formula, so none was compared.", "A partly filled 5f shell has several states in r²SCAN, and a calculation can end in one that is up to 0.1 eV per atom above the lowest, with another gap and another ranking of the magnetic orders.", "The moments on plutonium are the spins alone, without the orbital moment, which opposes the spin and is usually as large or larger. The real moments on plutonium, and their order, may be quite different, or they may vanish. With five 5f electrons plutonium's real moment is about 1 μB at most, and with six it is zero, so a larger spin here doesn't mean a larger real moment.", "Plutonium has no stable isotope, so this crystal is radioactive.", "Its gap is called direct or indirect in the zone of the magnetic cell, which is twice as large as the crystal's primitive cell and folds its bands. r²SCAN puts the filled 5f levels of plutonium too high and the empty ones too low, so the real gap may be much wider than r²SCAN's, as it was by 1.5 to 2 eV in our tests of three dioxides.", "With spin–orbit coupling a gap in r²SCAN is usually too narrow, so it needn't be nearer the real one than the gap without.", "r²SCAN can choose the wrong magnetic order, or give one to a crystal that really has none."], "values": {"formation_energy_eV_per_atom": -3.884, "energy_above_hull_meV_per_atom": 61, "cohesive_energy_eV_per_atom": 5.26, "band_gap_eV": 1.22, "gap_is_direct": true, "least_direct_gap_eV": 1.22, "density_g_per_cm3": 6.78, "volume_Å3_per_atom": 15.78, "magnetic_order": "antiferromagnetic", "kind_of_order_is_decided_in_this_method": true, "net_moment_μB_per_formula_unit": 0.0, "formation_energy_with_spin_orbit_eV_per_atom": -3.855, "band_gap_with_spin_orbit_eV": 0.98, "dimensions_of_bonding": 3, "is_polar": false, "nearest_neighbours_Å": {"Pu–F": 2.21, "Na–F": 2.49}, "neighbours": {"Na": "8 F (2 at 2.49 and 6 at 2.53 Å) [NaF₈ cube]", "Pu": "8 F at 2.21 to 2.45 Å [distorted PuF₈ cube]", "F1": "2 Pu at 2.29 Å (180° apart)", "F2": "3 Pu at 2.45 Å and 1 Na at 2.49 Å", "F3": "3 Pu at 2.42 Å", "F4": "1 Pu at 2.21 Å and 3 Na at 2.53 Å"}, "shortest_distances_of_other_pairs_Å": {"Na–Pu": 3.89}, "lowest_mixture_of_other_formulas": [{"formula": "PuF3", "space_group": "P6_3cm", "share_of_atoms": 0.8, "formation_energy_eV_per_atom": -4.194, "structure_is_by_analogy": true}, {"formula": "NaF", "space_group": "Fm-3m", "share_of_atoms": 0.2, "formation_energy_eV_per_atom": -2.951, "structure_is_from": "the Materials Project"}], "energy_above_that_mixture_meV_per_atom": 61}, "structure": {"cell": {"a": 4.121, "c": 32.2}, "sites": [["Na", "3a", 0, 0, 0], ["Pu", "6c", 0, 0, 0.4288], ["F", "3b", 0, 0, 0.5], ["F", "6c", 0, 0, 0.0774], ["F", "6c", 0, 0, 0.2239], ["F", "6c", 0, 0, 0.3602]], "relaxed_in": "r²SCAN", "before_relaxation": {"source": "a calculated one from the Alexandria database", "space_group": "R-3m", "cell": {"a": 4.138, "c": 32.716}, "sites": [["Na", "3a", 0, 0, 0], ["Pu", "6c", 0, 0, 0.4298], ["F", "3b", 0, 0, 0.5], ["F", "6c", 0, 0, 0.078], ["F", "6c", 0, 0, 0.2223], ["F", "6c", 0, 0, 0.3619]]}}, "notes_on_the_results": {"notes": ["Through its 8 F, Na shares edges with 6 Na and 6 Pu. Through its 8 F, Pu shares edges with 3 Na and 6 Pu, and a corner with 1 Pu."]}, "run_times": {"relaxation_and_ground_state": ["The learned potential PET-OMat, first guess at the structure, which DFT may not use (10 atoms): 7 s on 4 vCPUs (AMD EPYC).", "r²SCAN single point, 12 runs (spin-polarised): from 13 s (10 atoms, 49 k-points, light settings) to 54 s (10 atoms, 338 k-points) on 4 vCPUs (Intel Xeon), summing to 4.9 min.", "r²SCAN single point, 3 runs (20 atoms, spin-polarised): from 12 s (64 k-points, light settings) to 51 s (196 k-points) on 16 vCPUs (Intel Xeon), summing to 76 s.", "r²SCAN relaxation (10 atoms, 100 k-points, spin-polarised, 6 steps): 38 s on 16 vCPUs (Intel Xeon).", "r²SCAN single point with band energies, 3 runs (20 atoms, spin-polarised): from 15 s (25 k-points, bands at 12 k-points) to 55 s (196 k-points, bands at 24 k-points) on 16 vCPUs (Intel Xeon), summing to 2.0 min.", "r²SCAN+SOC single point with band energies, 2 runs (20 atoms, 25 k-points): 2.4 min (bands at 12 k-points) and 20 min (with a search for the band edges over many further k-points) on 16 vCPUs (Intel Xeon).", "Together these used 7.4 vCPU-hours."]}}